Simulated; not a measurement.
{"fragment": "CH3CH2CH2N(CH3)CH3", "formula": "C5H13N", "face": "Ni₂Al₃(10-11)", "about": "Part of a network of reactions for the thermal atomic layer deposition of Ni2Al3 on itself. The slab was cut from the crystal at rev-vdW-DF2's lattice (a = 4.023, c = 4.895 Å), and is 8.5 Å thick, with its lowest 56% of atoms held and Al outermost. In rev-vdW-DF2 it had the lowest surface energy of 27 endings of 9 low-index faces that aren't polar, each in its smallest cell, at chemical potentials midway between those of the film's equilibria with its two neighbouring solids. In rev-vdW-DF2's tests of this slab with Cl, CO and an adatom, a finer k-mesh than the energies' moved an energy of adsorption by up to 0.01 eV (0.9%), a wider cell (where the site was the same) by 0.01 eV (0.9%), and more held layers by 0.04 eV (2.9%), where the percentages are of those energies' mean size.", "method": "Plane-wave PAW DFT. rev-vdW-DF2 made the structures and vibrations, from starts that learned potentials proposed, and r²SCAN+rVV10, optB88-vdW and RPBE are single points on those structures. optB88-vdW is close kin to rev-vdW-DF2, so their agreement shows little, and RPBE has no dispersion, so it binds large fragments too weakly. A star marks what is adsorbed. Each fragment is alone in its cell on a clean face, where a film that grows is crowded and rough. Energies are electronic, with no zero-point energy unless they say so. The slab is Al60Ni30, with its lowest 50 atoms held, in a cell of 1.21 nm² by 27.5 Å, with a dipole correction. Its k-mesh is 2×2 shifted for structures and 3×3 for energies, which are extrapolated from a Gaussian smearing of 0.2 eV. Each energy had a search for lower electronic states. rev-vdW-DF2's also tested for a magnet, and the other methods have spin only where it found one. Free molecules and solids were relaxed in rev-vdW-DF2 too, in cells and meshes of their own, and each method has one cutoff for them and the slab. Atoms count as bonded within 1.22 times the sum of their covalent radii plus 0.1 Å, and hollows of different stacking aren't told apart. Wavenumbers are with the slab held still, so by the reduced mass the stretch of a bond to one of its atoms is too low, by up to about half where that atom is much the lighter.", "search": "The learned potential PET-MAD relaxed 112 starts, which were made by docking it at random sites. It then tried 96 changes to the lowest. Another learned potential relaxed 144 more starts. DFT relaxed 4 of the proposed structures.", "known_errors": ["Against 9 binding energies of H, O and small molecules on Ru, Rh and Ir, derived from measurements, the mean absolute error was 0.33 eV (29% of the mean size) in rev-vdW-DF2, 0.49 (43%) in r²SCAN+rVV10, 0.33 (29%) in optB88-vdW and 0.29 (25%) in RPBE. In rev-vdW-DF2, all of them were too strong. RPBE's error is mostly that of NH₃ and two alkanes, which it binds too weakly or not at all. In rev-vdW-DF2, 7 differences between them of over 0.2 eV (0.61 on average) were 25% off, and 100% had the right sign. So rev-vdW-DF2 missed our pass mark (0.2 eV and 25%, with differences under 50% off and 85% right in sign). Trends between faces are barely tested. No measured case had a halogen, a precursor or a large ligand, or was on Mo or a compound.", "A random 75 early fragments were searched again, about three times as hard and from another seed. In rev-vdW-DF2 that found a state over 0.1 eV lower (3% of a mean formation energy) in 6 of them, by at most 0.8 eV. The larger ones among them had had about 50 to 65 starts on PET-MAD, where later ones have 112."], "adsorption_energy_eV": {"reaction": "CH3CH2CH2N(CH3)CH3(g) → CH3CH2CH2N(CH3)CH3*", "rev-vdW-DF2": -1.14, "r²SCAN+rVV10": -1.23, "optB88-vdW": -1.21, "RPBE": -0.18, "range": "1.05 eV, 112% of their mean size (0.09 eV without RPBE)", "signs": "agree"}, "formation_energy_eV": {"reaction": "5 CH4(g) + NH3(g) → CH3CH2CH2N(CH3)CH3* + 5 H2(g)", "rev-vdW-DF2": 2.7, "r²SCAN+rVV10": 3.11, "optB88-vdW": 2.61, "RPBE": 4.58, "range": "1.97 eV, 61% of their mean size (0.50 eV without RPBE)", "signs": "agree"}, "desorption": {"about": "Whole, by detailed balance with an ideal gas, assuming that every collision sticks with no barrier, on 15 sites a nm². It may react sooner. The adsorbate's atoms vibrate harmonically on a rigid slab, with imaginary modes and those under 50 cm⁻¹ raised to that, which understates the entropy of what is loosely bound.", "°C": [200, 300, 400], "rev-vdW-DF2_zero_point_change_on_adsorbing_eV": 0.06, "free_energy_of_adsorption_at_10_Pa_eV": {"rev-vdW-DF2": [0.24, 0.51, 0.77], "r²SCAN+rVV10": [0.14, 0.41, 0.68], "optB88-vdW": [0.17, 0.44, 0.7]}, "log10_rate_constant_per_s": {"rev-vdW-DF2": [6.5, 8.3, 9.6], "r²SCAN+rVV10": [5.5, 7.5, 9.0], "optB88-vdW": [5.7, 7.7, 9.1], "range": [1.0, 0.8, 0.6]}, "unbound_at_this_structure_or_too_weakly_bound_for_a_rate_in": ["RPBE"]}, "in_rev-vdW-DF2": {"bonded": "N to 1 Al", "bonds_to_the_slab_Å": {"N11–Al(s)": [2.22]}, "own_bonds_Å": {"C1–C5": 1.53, "C5–C8": 1.53, "C8–N11": 1.5, "N11–C12": 1.49, "N11–C16": 1.48}, "bader_charge_e": -0.17, "bader_charges_e": {"C1": 0.03, "C5": 0.05, "C8": 0.27, "N11": -1.1, "C12": 0.28, "C16": 0.27}, "work_function_eV": {"clean": 3.87, "with_it": 2.92}, "largest_move_of_a_slab_atom_Å": 0.24, "wavenumbers_cm-1": "10i 53 68 85 100 116 151 220 244 278 291 303 328 408 437 554 745 789 874 900 973 991 1019 1057 1073 1089 1163 1183 1222 1260 1284 1312 1343 1372 1380 1406 1418 1422 1433 1439 1443 1449 1450 1459 2861 2907 2923 2926 2932 2940 2974 2982 2993 2999 3003 3017 3018", "poses_and_their_eV_above_it_on_the_structures_mesh": [["N to 1 Al", 0.0], ["N to 1 Al", 0.02]], "structure_Å": "C1 0.00 0.00 4.32; H2 0.09 -0.32 5.36; H3 -0.57 -0.77 3.77; H4 1.01 0.03 3.89; C5 -0.69 1.36 4.21; H6 -0.11 2.11 4.78; H7 -1.69 1.31 4.66; C8 -0.78 1.76 2.74; H9 0.24 1.82 2.31; H10 -1.33 0.97 2.20; N11 -1.45 3.05 2.39; C12 -0.78 4.19 3.07; H13 -1.23 5.13 2.72; H14 0.28 4.19 2.80; H15 -0.90 4.11 4.16; C16 -2.87 3.03 2.82; H17 -2.95 3.02 3.92; H18 -3.38 3.92 2.43; H19 -3.36 2.12 2.42; Al(s) -1.33 3.32 0.19"}, "run_times": ["a search for a fragment's poses with the learned potential PET-MAD (109 atoms): 737 s on 16 vCPUs (AMD EPYC).", "relaxations with a learned potential, and not DFT (109 atoms): 19 s on one shared H100.", "rev-vdW-DF2 relaxation of a slab, 5 runs (90 to 109 atoms): 31 to 543 s each on 16 vCPUs (AMD EPYC, Intel Xeon).", "rev-vdW-DF2 single point on a slab, with a search for lower electronic states, 3 runs (90 to 109 atoms): 22 to 587 s each on 16 vCPUs (AMD EPYC, Intel Xeon).", "r²SCAN+rVV10 single point on a slab, with a search for lower electronic states, 2 runs (90 to 109 atoms): 209 to 212 s each on 16 vCPUs (AMD EPYC, Intel Xeon).", "optB88-vdW single point on a slab, with a search for lower electronic states, 2 runs (90 to 109 atoms): 54 to 123 s each on 16 vCPUs (AMD EPYC, Intel Xeon).", "RPBE single point on a slab, with a search for lower electronic states, 2 runs (90 to 109 atoms): 62 to 205 s each on 16 vCPUs (AMD EPYC, Intel Xeon).", "rev-vdW-DF2 force constants of an adsorbate by finite differences in the DFT code, 4 runs (109 atoms): 410 to 1,090 s each on 16 vCPUs (Intel Xeon)."]}